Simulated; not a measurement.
{"formula": "Pb2CdPuO6", "space_group": "C2/m", "property": "Bader charges", "method": {"name": "r²SCAN+U (U = 1 eV on Pu), with Bader's analysis of the density", "program": "our DFT code", "known_error": "In our tests on over 100 crystals, our DFT code's and VASP's mean charges of an element differed by 0.01 e in the median, and by about 0.3 e at most, in perchlorates, where our DFT code's match a calculation with all the electrons."}, "notes": ["Sites are numbered by element in the order of the structure's list, and are given only where an element's atoms differ by 0.05 e or more.", "A Bader charge is not an oxidation state: in a salt it's usually smaller, and in an alloy it also counts how the atoms share the space.", "Our own script averages the atoms' charges, and gives any maximum of the density on a bond between two like atoms of a non-metal or metalloid to those atoms.", "The values leave out spin–orbit coupling.", "The remaining notes are on the crystal's structure and ground state.", "r²SCAN+U can choose the wrong magnetic order, or give one to a crystal that really has none."], "caution": "The crystal's structure or ground state is in some doubt; see the notes after the results.", "structure": {"cell": {"a": 10.529, "b": 5.915, "c": 6.249, "beta": 126.89}, "sites": [["Pb", "4i", 0.2526, 0, 0.6961], ["Cd", "2a", 0, 0, 0], ["Pu", "2d", 0, 0.5, 0.5], ["O", "4i", 0.2873, 0, 0.2014], ["O", "8j", 0.071, 0.2494, 0.3292]], "relaxed_in": "r²SCAN+U (U = 1 eV on Pu)", "starting_structure": "a calculated one from the Alexandria database"}, "values": {"mean_charges_e": {"Pb": 1.38, "Cd": 1.34, "Pu": 2.65, "O": -1.12}, "charges_of_unlike_sites_e": {"O1": -0.98, "O2": -1.2}, "mean_basin_volumes_Å3": {"Pb": 22.2, "Cd": 14.8, "Pu": 13.9, "O": 13.8}}, "ground_state": {"method": "r²SCAN+U", "program": "our DFT code", "energy_above_hull_meV_per_atom": 104, "magnetic_order": "antiferromagnetic"}, "notes_on_the_results": {"notes": ["The remaining notes are on the crystal's structure and ground state.", "The ground state's moments on plutonium are the spins alone, without the orbital moments that spin–orbit coupling brings. The real moments on plutonium, and their order, may be quite different, or they may vanish."]}, "run_times": {"this_property": ["Our DFT code, r²SCAN+U single point with Bader charges (20 atoms, 144 k-points, spin-polarised): 67 s on 16 vCPUs (AMD EPYC)."]}}